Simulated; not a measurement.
{"formula": "Ag4Zn2Sn", "space_group": "I4/mmm", "property": "Mössbauer parameters", "of": {"nucleus": "119Sn"}, "method": {"name": "r²SCAN", "program": "dft", "known_error": "In our tests its isomer shifts missed 27 measured ones by 0.12 mm/s on average, and its splittings were typically a quarter off, and too large for tin(II)."}, "notes": ["The parameters are for atoms at rest. Velocities are for the γ ray of 23.87 keV. The splitting has the sign of eQVzz, for the excited level's tabulated quadrupole moment Q of −132 mb (Stone, IAEA, INDC(NDS)-0833, 2021).", "The isomer shift is against CaSnO₃ or SnO₂, from the density at the nucleus by a straight line that is fitted to the measured shifts of 27 sites. How well it ranks similar crystals hasn't been tested.", "Spin–orbit coupling is left out, which can move the gradients at and beside Sn. In our tests it moved some heavy elements' by next to nothing, and Bi's in Bi₂Se₃ by over half.", "The remaining notes are on the crystal's structure and ground state.", "r²SCAN puts grey tin, the reference for Sn, about 0.1 eV per atom too far below white tin, the metal (against the real difference in Mehl et al., arXiv:2010.07168). So a metal's formation energy can be about 0.1 eV too high for each Sn atom, as our fit to measured intermetallics also finds, with a wide scatter. That changes its energy above the hull only where elemental Sn is a competing phase."], "values": {"sites": {"Sn": {"isomer_shift_mm_per_s": 2.82, "quadrupole_splitting_mm_per_s": -0.24, "Vzz_1e21_V_per_m2": 2.91, "asymmetry": 0, "Vzz_axis": "along c"}}}, "structure": {"cell": {"a": 6.975, "c": 5.21}, "sites": [["Ag", "8h", 0.3008, 0.3008, 0], ["Zn", "4d", 0, 0.5, 0.25], ["Sn", "2a", 0, 0, 0]], "relaxed_in": "r²SCAN", "starting_structure": "a calculated one from the Alexandria database"}, "ground_state": {"method": "r²SCAN", "program": "dft", "energy_above_hull_meV_per_atom": 117, "magnetic_order": "none"}, "notes_on_the_results": {"notes": ["At Sn, a coarser mesh of k-points changes the quadrupole splitting by 0.04 mm/s.", "By Löwdin's projections, Sn's valence shell holds 1.82 s and 3.04 p electrons, of which the p orbital along the axis of Vzz holds 1.01 electrons, and the two across it 1.02 each on average. These counts move charge from anions to cations, so they compare only between sites with like neighbours, and to about 0.03 electron. In our tests an imbalance of under 0.2 electron followed the gradient poorly. In a few test crystals an s electron was worth about +3.6 mm/s of shift, and a p electron −0.4.", "The remaining notes are on the crystal's structure and ground state.", "The crystal's relaxation began in space group C2/m with 7 atoms in the primitive cell, and ended within 0.03 Å of the higher symmetry of space group I4/mmm."]}, "run_times": {"this_property": ["r²SCAN single point with electric field gradients (7 atoms, 16×16×16 k-mesh): 23 s on 16 vCPUs (Intel Xeon).", "r²SCAN single point with electric field gradients (7 atoms, 1,536 k-points): 15 s on 4 vCPUs (AMD EPYC).", "r²SCAN single point (7 atoms, 720 k-points): 29 s on 4 vCPUs (Intel Xeon).", "Together these used 9.1 vCPU-minutes."]}}